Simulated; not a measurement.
{"formula": "Y2MgSe4", "space_group": "Fd-3m", "property": "point defect", "of": {"defect": "Fe on Mg's site"}, "method": {"name": "HSE06 supercell at one k-point, with the atoms held where r²SCAN+rVV10 left them after a search in PBEsol, and corrected for its size", "program": "VASP 6.6.1, with our DFT code for the band gap and the permittivities, and pydefect 0.10.1 for the correction", "known_error": "Twelve levels of V to Ni in five semiconductors, none an oxide or halide, lay 0.2 eV too near the valence band on average and up to 0.75."}, "notes": ["Charges from +2 to −2 were calculated, in a supercell of 56 atoms whose images lie 11.6 Å apart. There, at one mean-value k-point, away from Γ, VASP relaxed 25 defect structures with PBEsol, and then, with r²SCAN+rVV10, the best at each charge that the defect held. A relaxation stops, often at its first step in the second functional, once it is predicted to gain under 4 meV more in the first or 8 meV in the second, and that gain is counted. One that runs out of steps may have up to 50 meV left. The size correction (after Kumagai and Oba) uses a static permittivity of 12.1.", "VASP then ran HSE06 on five of the defect's structures and on the perfect cell, with the atoms held. Those are the states that were stable in r²SCAN or might become so, with any other spin that lay lowest in PBEsol but that neither of the two could hold, and the hybrid hasn't tested any other charge. The valence-band top is the perfect cell's highest level, moved by r²SCAN's step from its k-point to the true top, and the gap of 2.2 eV is HSE06's by our DFT code.", "Where Fe has a partly filled d or f shell, its levels are less sure, since its structures and spins come from semilocal functionals, and a hybrid too can misplace such a shell.", "An electron that might trap itself beside it wasn't sought. Only the nearest neighbours are listed, so longer bonds may be left out.", "The remaining notes are on the crystal's structure and ground state.", "The gap in r²SCAN+rVV10 is typically 20 to 30% too narrow, by our tests."], "structure": {"origin_choice": 2, "cell": {"a": 11.588}, "sites": [["Y", "16c", 0, 0, 0], ["Mg", "8b", 0.375, 0.375, 0.375], ["Se", "32e", 0.2459, 0.2459, 0.2459]], "relaxed_in": "r²SCAN+rVV10", "starting_structure": "a calculated one from the Materials Project"}, "values": {"host_band_gap_eV": 2.17, "stable_charges": [1, 0], "transition_levels": [{"charges": "+1/0", "above_valence_band_eV": 0.4, "below_conduction_band_eV": 1.77}]}, "ground_state": {"method": "r²SCAN+rVV10", "program": "our DFT code", "energy_above_hull_meV_per_atom": 7, "magnetic_order": "none"}, "notes_on_the_results": {"notes": ["As the Fermi level rises through the gap, the defect's charge goes from +1 to 0. (+1/0) lies 0.40 eV above the valence-band top and 1.77 eV below the conduction-band bottom. No negative state was found to be stable in the gap.", "Counting from the valence-band top, the study from r²SCAN+rVV10's energies, in the same gap, has (+1/0) at 0.93 eV.", "At a charge of 0, with four unpaired electrons and 96% of the atoms' spin on one Fe, it has 4 Se at 2.52 Å, where Mg had 4 Se at 2.59 Å. At a charge of +1, with five unpaired electrons and 86% of the atoms' spin on one Fe, it has 4 Se at 2.45 Å, where Mg had 4 Se at 2.59 Å.", "In HSE06 some of the charge is in a band at a charge of +2 and −2, so those are left out."]}, "run_times": {"this_property": ["Our DFT code, r²SCAN single point, 2 runs (14 atoms): 11 s (3×3×3 k-mesh) and 12 s (5×5×5 k-mesh) on 4 vCPUs (AMD EPYC).", "Our DFT code, r²SCAN single point with band energies, 3 runs (14 atoms): from 8 s (3×3×3 k-mesh, bands at 2 k-points) to 14 s (3×3×3 k-mesh, bands at 22 k-points) on 4 vCPUs (AMD EPYC), summing to 35 s.", "Our DFT code, HSE06 single point (14 atoms, 3×3×3 k-mesh): 29 s on 16 vCPUs (AMD EPYC).", "Our DFT code, r²SCAN DFPT Γ-point phonons, permittivity and Born charges with their ground state (14 atoms, 4×4×4 k-mesh, further k-points of its own for the field's response): 64 s on 16 vCPUs (AMD EPYC).", "pydefect, finite-size charge corrections, 31 runs: 2 to 3 s each on 4 vCPUs, summing to 66 s.", "Its runs, timed or not, include those on the perfect crystal, and the semilocal search for the defect's structures."]}}